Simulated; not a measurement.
{"material": "amorphous SiO₂/largely crystalline HfO₂ with an oxide layer of 50% Na and 50% Tc, at 10.9×10¹⁴ cations/cm²", "family": "thinner and thicker dipole layers between amorphous silica and largely crystalline hafnia", "design": {"dopant": "Na", "codopant": "Tc", "share": 50, "cations": 12}, "added_cations_1e14_per_cm2": {"Na": 5.44, "Tc": 5.44}, "method": "Learned potentials made this structure. NEP89 quenched the two films, and PET-MAD relaxed them, and then, with every mass set to 25 u, melted the middle of the stack at 5000 K, held it at 3200 K for 4.5 ps, cooled it to 1400 K in 9 ps and then to 100 K, and relaxed it. r²SCAN at 500 eV (PAW, Γ point, dipole correction) then relaxed it for up to 12 steps, towards 0.12 eV/Å. Atoms tagged 0 stayed where the potentials put them, and those tagged 2 moved as one body. The undoped stacks' and crystalline oxides' values were calculated beforehand in the DFT code, with the same PAW files. A threshold shift is the vacuum step of a blank, which is the same stack with a layer of HfO₂, less this stack's. In trials with Tc alone, at eight cations a cell, no chain of bonds joined the silica to the hafnia in 8 of 11 cells. The shift of such a cell is that of two separate faces with the oxide between them, and not of a bonded gate stack. The blank's layer has as many cations as this one. What HSE06 adds to the blank is taken from a blank with eight. No cell was tested for whether bonds still join the silica to the hafnia.", "check_against_measurements": "At this dose the method failed its check. With La, Al and Y, mean shifts from the blank were 0.37 V off, where predicting no shift gives 0.29, though the three came out in the measured order. From the stack with no layer, which wasn't the check's zero, they were 0.20 V off. The measured values were interpolated or scaled from other doses, and the other elements and quantities are unchecked at this one. No measured shift was compared for Na. No measured shift was compared for Tc.", "limits": "There is no silicon channel, gate metal or fixed charge, and the layer was put at the interface by hand. The potentials have no explicit long-range electrostatics. PET-MAD's energies favour large dipoles more than r²SCAN's do, so it probably exaggerates differences between layers. The slab's free faces can set its gap. The melt's height is fixed by an assumed volume for each oxide, which the added thickness mostly repeats.", "note": "This is one small glass. Its step scatters from glass to glass by 0.6 to 1.2 V, depending on the layer, so only the mean of many is a prediction. A state's shares are as the DFT code divides it among the atoms, and another division would give other shares.", "zero_of_the_shifts": "The blank only adds HfO₂ to HfO₂, which should shift nothing, yet its vacuum step lies 0.41 ± 0.05 V from that of the stack with no layer, for an unknown cause. So the zero of these shifts is unsure by about that much, and those from the blank were mostly more negative than the measured ones.", "left_out_of_the_mean_because": "the gap was under 0.2 eV", "r2SCAN": {"vacuum_step_hafnia_less_silica_eV": -1.799, "slab_gap_eV": 0.07, "highest_filled_state_shares": {"O": 0.89, "Si": 0.02, "Hf": 0.0, "Tc": 0.07, "Na": 0.01}, "lowest_empty_state_shares": {"O": 0.49, "Si": 0.0, "Hf": 0.02, "Tc": 0.49, "Na": 0.0}, "threshold_shift_V": 0.77, "largest_force_left_eV_per_angstrom": 0.196, "dopants": {"Na": {"effective_coordination_number": 3.94, "oxygen_bond_angstrom": 2.318, "share_of_its_oxygens_on_Si": 0.35, "share_of_its_oxygens_on_Hf": 0.22}, "Tc": {"effective_coordination_number": 3.9, "oxygen_bond_angstrom": 1.711, "share_of_its_oxygens_on_Si": 0.08, "share_of_its_oxygens_on_Hf": 0.25}}, "Si_O_Si_bridges": 45, "oxygens_on_one_Si": 6, "O_O_bonds": 0}, "structure_from_the_learned_potentials": {"cell_angstrom": [10.5, 10.5, 32.0], "elements": "O Si O Si O O Si Si O Si O Si O O O O Si O O O O Si Si O O O Si O O O O O Si O O O O Si O O O O Si O O Si Si Si O O O Si O O Si O O O O O O Si Si O O O O O Si Si Si Si O Hf O O Hf O O O Hf Hf O O O Hf O Hf O Hf O O Hf O O O O Hf O O O O O Hf Hf O O Hf Hf O O Hf Hf O Hf O O Hf O O O O O O O O Hf O Hf O Hf O O O O O O Hf O O O Hf Hf Hf O O Tc O Na Na Na O O O Tc O O O O O Tc O O Na O O O Tc Na Tc O O O Na O O Tc O O O", "tags": "001110000111110001010111100110010101011101101011111100110110000000000011112222222112121111212222121111112121222222222121111222211122121211112111111111111111111111111111111111111111", "positions_angstrom": [[10.264, 2.8, 5.332], [2.263, 7.018, 6.877], [4.482, 5.55, 12.573], [8.924, 1.222, 10.686], [3.553, 7.285, 10.917], [3.798, 2.827, 8.121], [10.419, 5.594, 7.372], [8.931, 3.667, 5.841], [3.517, 6.931, 5.874], [3.853, 7.064, 12.515], [5.469, 1.617, 9.895], [3.962, 2.304, 9.696], [7.596, 4.568, 11.873], [5.704, 9.509, 10.76], [2.628, 7.058, 8.457], [5.298, 7.05, 7.697], [6.586, 6.3, 8.29], [0.392, 8.344, 14.6], [7.691, 7.498, 8.355], [8.867, 6.324, 10.387], [1.378, 5.684, 6.693], [1.137, 6.988, 14.255], [6.293, 8.716, 12.117], [9.043, 2.53, 9.759], [10.354, 0.431, 10.678], [4.754, 1.205, 6.18], [3.985, 2.627, 6.517], [7.744, 0.342, 10.044], [2.588, 7.291, 13.443], [5.816, 10.239, 8.151], [1.142, 0.468, 5.962], [4.881, 8.267, 12.899], [9.658, 3.0, 8.402], [4.169, 3.018, 13.202], [2.437, 2.69, 5.969], [2.152, 4.385, 12.331], [10.167, 6.987, 8.149], [7.411, 5.932, 11.009], [4.097, 3.704, 10.611], [0.298, 6.189, 13.039], [7.506, 3.908, 5.055], [1.514, 8.683, 10.463], [6.166, 0.182, 9.688], [3.308, 9.922, 7.272], [8.611, 1.985, 12.105], [5.055, 7.336, 6.11], [0.38, 9.658, 9.798], [9.053, 7.411, 9.207], [6.406, 5.663, 9.765], [7.149, 9.553, 13.119], [9.494, 8.831, 9.749], [0.83, 5.224, 11.884], [1.452, 8.335, 6.368], [1.031, 9.946, 8.369], [2.207, 7.24, 10.023], [2.873, 1.318, 10.228], [5.306, 8.948, 5.886], [1.252, 6.033, 10.525], [6.918, 7.245, 11.776], [5.923, 6.235, 5.245], [10.247, 4.506, 8.554], [1.723, 9.815, 6.947], [6.281, 4.722, 5.816], [6.855, 5.044, 7.305], [4.933, 3.802, 5.888], [8.547, 2.899, 7.224], [9.44, 5.187, 6.151], [0.447, 2.175, 7.817], [0.943, 2.064, 6.248], [4.836, 10.209, 6.845], [3.728, 4.188, 12.082], [8.827, 3.598, 12.303], [0.667, 2.462, 23.154], [4.447, 1.0, 19.692], [0.649, 6.289, 26.882], [0.643, 8.731, 26.944], [9.398, 2.343, 26.521], [2.394, 6.338, 24.923], [4.144, 6.288, 26.88], [2.395, 1.09, 24.939], [2.394, 7.584, 26.512], [5.943, 1.332, 22.902], [3.521, 6.385, 18.45], [9.395, 9.063, 25.13], [0.676, 4.457, 18.907], [5.897, 2.343, 26.521], [4.088, 5.168, 23.303], [5.922, 6.495, 22.795], [3.315, 3.08, 15.981], [2.35, 6.66, 22.837], [5.892, 6.342, 24.922], [4.266, 9.031, 19.431], [0.648, 4.925, 25.405], [2.395, 3.808, 25.124], [7.646, 8.731, 26.945], [0.646, 3.487, 26.94], [1.413, 6.004, 15.468], [9.395, 7.586, 26.514], [7.658, 7.769, 23.125], [5.797, 0.504, 18.136], [7.535, 10.427, 23.276], [2.36, 5.321, 21.312], [4.15, 10.419, 23.301], [9.29, 6.578, 22.863], [4.145, 10.177, 25.421], [4.13, 7.652, 23.091], [9.398, 6.338, 24.926], [0.733, 3.889, 21.709], [7.647, 10.179, 25.424], [5.897, 3.813, 25.126], [7.647, 1.045, 26.898], [2.396, 2.34, 26.522], [0.645, 10.177, 25.422], [9.399, 3.809, 25.122], [7.649, 4.925, 25.403], [0.649, 1.044, 26.898], [4.144, 8.729, 26.942], [9.328, 1.533, 22.699], [4.147, 1.043, 26.897], [2.316, 2.778, 21.247], [7.526, 2.44, 22.66], [9.49, 3.292, 16.737], [9.685, 2.795, 21.081], [5.897, 9.067, 25.134], [7.649, 3.488, 26.936], [5.896, 1.094, 24.939], [5.895, 7.585, 26.512], [5.923, 8.088, 21.389], [4.168, 9.1, 21.681], [9.331, 0.013, 21.412], [4.145, 4.924, 25.405], [2.394, 9.063, 25.13], [7.701, 5.269, 23.221], [9.396, 1.09, 24.94], [0.571, 5.185, 23.277], [7.644, 6.29, 26.876], [4.202, 0.704, 14.882], [2.47, 1.365, 22.782], [0.552, 7.708, 23.057], [0.902, 10.421, 23.074], [4.145, 3.486, 26.938], [7.655, 9.172, 21.65], [0.486, 9.136, 21.575], [4.043, 4.096, 21.506], [5.803, 0.229, 21.141], [6.872, 3.548, 15.934], [3.358, 2.144, 14.57], [2.126, 8.833, 17.254], [3.342, 9.983, 11.275], [10.173, 2.336, 18.83], [9.104, 9.532, 14.214], [8.613, 5.485, 18.458], [8.93, 3.765, 13.951], [8.532, 1.017, 18.166], [1.598, 10.237, 17.996], [5.655, 5.253, 21.255], [3.079, 0.338, 21.052], [4.783, 8.22, 16.722], [7.577, 9.415, 16.6], [2.93, 0.884, 18.255], [10.07, 5.756, 19.252], [10.199, 4.089, 11.642], [4.834, 2.82, 20.058], [2.342, 4.969, 17.049], [0.246, 7.226, 18.808], [4.293, 2.51, 22.832], [9.302, 7.998, 21.254], [8.388, 2.975, 15.487], [5.661, 9.337, 14.876], [7.395, 10.272, 18.05], [8.273, 1.307, 15.251], [1.787, 1.743, 14.158], [2.337, 8.224, 21.372], [7.585, 4.051, 21.109], [7.626, 9.244, 19.412], [0.832, 9.905, 19.531], [4.651, 7.654, 18.323], [6.148, 7.015, 18.713], [9.775, 5.491, 21.024], [0.479, 0.537, 17.014]]}, "structure_after_r2SCAN": {"cell_angstrom": [10.5, 10.5, 32.0], "elements": "O Si O Si O O Si Si O Si O Si O O O O Si O O O O Si Si O O O Si O O O O O Si O O O O Si O O O O Si O O Si Si Si O O O Si O O Si O O O O O O Si Si O O O O O Si Si Si Si O Hf O O Hf O O O Hf Hf O O O Hf O Hf O Hf O O Hf O O O O Hf O O O O O Hf Hf O O Hf Hf O O Hf Hf O Hf O O Hf O O O O O O O O Hf O Hf O Hf O O O O O O Hf O O O Hf Hf Hf O O Tc O Na Na Na O O O Tc O O O O O Tc O O Na O O O Tc Na Tc O O O Na O O Tc O O O", "tags": "001110000111110001010111100110010101011101101011111100110110000000000011112222222112121111212222121111112121222222222121111222211122121211112111111111111111111111111111111111111111", "positions_angstrom": [[10.264, 2.8, 5.332], [2.263, 7.018, 6.877], [4.556, 5.551, 12.525], [8.921, 1.23, 10.691], [3.525, 7.303, 10.952], [3.798, 2.827, 8.121], [10.419, 5.594, 7.372], [8.931, 3.667, 5.841], [3.517, 6.931, 5.874], [3.888, 7.054, 12.533], [5.47, 1.631, 9.892], [3.959, 2.309, 9.688], [7.631, 4.597, 11.887], [5.687, 9.513, 10.726], [2.628, 7.058, 8.457], [5.298, 7.05, 7.697], [6.586, 6.3, 8.29], [0.534, 8.47, 14.462], [7.691, 7.498, 8.355], [8.882, 6.341, 10.387], [1.378, 5.684, 6.693], [1.15, 7.028, 14.255], [6.293, 8.737, 12.076], [9.047, 2.532, 9.761], [10.344, 0.425, 10.694], [4.754, 1.205, 6.18], [3.985, 2.627, 6.517], [7.736, 0.359, 10.053], [2.683, 7.168, 13.548], [5.816, 10.239, 8.151], [1.142, 0.468, 5.962], [4.901, 8.281, 12.885], [9.658, 3.0, 8.402], [4.228, 3.022, 13.14], [2.437, 2.69, 5.969], [2.197, 4.417, 12.338], [10.167, 6.987, 8.149], [7.429, 5.951, 11.007], [4.107, 3.728, 10.568], [0.349, 6.25, 12.991], [7.506, 3.908, 5.055], [1.493, 8.67, 10.458], [6.161, 0.199, 9.678], [3.308, 9.922, 7.272], [8.619, 2.014, 12.103], [5.055, 7.336, 6.11], [0.374, 9.663, 9.794], [9.055, 7.42, 9.198], [6.417, 5.674, 9.772], [7.165, 9.606, 13.039], [9.486, 8.844, 9.733], [0.865, 5.24, 11.873], [1.452, 8.335, 6.368], [1.031, 9.946, 8.369], [2.204, 7.238, 10.019], [2.884, 1.331, 10.256], [5.306, 8.948, 5.886], [1.27, 6.009, 10.492], [6.934, 7.268, 11.767], [5.923, 6.235, 5.245], [10.247, 4.506, 8.554], [1.723, 9.815, 6.947], [6.281, 4.722, 5.816], [6.855, 5.044, 7.305], [4.933, 3.802, 5.888], [8.547, 2.899, 7.224], [9.44, 5.187, 6.151], [0.447, 2.175, 7.817], [0.943, 2.064, 6.248], [4.836, 10.209, 6.845], [3.764, 4.215, 12.036], [8.856, 3.62, 12.298], [0.915, 2.29, 22.898], [4.641, 0.833, 19.468], [0.895, 6.101, 26.627], [0.89, 8.542, 26.688], [9.644, 2.154, 26.265], [2.641, 6.15, 24.668], [4.39, 6.1, 26.625], [2.642, 0.902, 24.684], [2.641, 7.396, 26.257], [6.187, 1.144, 22.648], [3.8, 6.191, 18.188], [9.641, 8.875, 24.875], [0.979, 4.216, 18.798], [6.144, 2.154, 26.266], [4.334, 4.98, 23.047], [6.174, 6.307, 22.539], [3.333, 3.068, 15.871], [2.597, 6.469, 22.587], [6.138, 6.154, 24.667], [4.501, 8.825, 19.183], [0.894, 4.737, 25.15], [2.642, 3.62, 24.868], [7.893, 8.543, 26.69], [0.892, 3.299, 26.684], [1.22, 6.05, 15.502], [9.642, 7.398, 26.258], [7.912, 7.581, 22.871], [6.012, 0.37, 17.892], [7.771, 10.235, 23.012], [2.616, 5.141, 21.06], [4.398, 10.232, 23.05], [9.539, 6.378, 22.601], [4.392, 9.989, 25.166], [4.383, 7.463, 22.849], [9.645, 6.15, 24.671], [0.972, 3.701, 21.433], [7.893, 9.99, 25.168], [6.144, 3.625, 24.871], [7.893, 0.857, 26.643], [2.642, 2.152, 26.266], [0.892, 9.989, 25.167], [9.646, 3.62, 24.866], [7.895, 4.737, 25.147], [0.895, 0.855, 26.643], [4.39, 8.541, 26.686], [9.579, 1.342, 22.442], [4.393, 0.855, 26.642], [2.559, 2.586, 20.989], [7.769, 2.243, 22.392], [10.269, 3.092, 16.437], [9.936, 2.578, 20.824], [6.143, 8.879, 24.878], [7.896, 3.299, 26.681], [6.143, 0.906, 24.684], [6.141, 7.397, 26.257], [6.174, 7.908, 21.14], [4.413, 8.906, 21.444], [9.587, -0.182, 21.163], [4.392, 4.736, 25.149], [2.641, 8.875, 24.875], [7.949, 5.079, 22.966], [9.643, 0.901, 24.685], [0.817, 5.002, 23.011], [7.89, 6.102, 26.621], [4.25, 0.702, 14.777], [2.711, 1.189, 22.536], [0.791, 7.525, 22.817], [1.142, 10.242, 22.832], [4.391, 3.298, 26.682], [7.913, 8.975, 21.399], [0.74, 8.939, 21.343], [4.285, 3.918, 21.254], [6.001, 0.052, 20.874], [7.493, 3.064, 16.272], [3.382, 2.125, 14.464], [2.392, 8.593, 16.961], [3.347, 9.951, 11.224], [10.572, 2.06, 18.633], [9.212, 9.485, 13.941], [8.917, 5.221, 18.112], [8.976, 3.792, 13.956], [8.713, 1.045, 17.982], [1.83, 9.965, 17.731], [5.9, 5.067, 21.002], [3.282, 0.137, 20.81], [5.091, 8.049, 16.504], [7.862, 9.45, 16.351], [3.123, 0.653, 17.998], [10.327, 5.523, 18.975], [10.24, 4.094, 11.655], [5.057, 2.639, 19.798], [2.379, 4.942, 16.858], [0.534, 6.984, 18.563], [4.54, 2.322, 22.581], [9.554, 7.806, 20.994], [8.928, 2.768, 15.443], [5.767, 9.426, 14.804], [7.646, 10.241, 17.826], [8.962, 1.154, 14.972], [1.819, 1.729, 14.024], [2.589, 8.023, 21.137], [7.824, 3.837, 20.803], [7.898, 9.16, 19.137], [1.081, 9.628, 19.272], [4.931, 7.459, 18.089], [6.419, 6.836, 18.53], [9.976, 5.283, 20.753], [0.68, 0.234, 16.771]]}, "run_times": ["melt and quench of 2 cells with the learned potential PET-MAD, 64 runs (180 atoms): 3,535 to 6,091 s each on 4 vCPUs (AMD EPYC).", "r²SCAN relaxation, 128 runs (180 atoms): 208 to 1,401 s each on 16 vCPUs (AMD EPYC, Intel Xeon).", "HSE06 single point (180 atoms): 2,008 s on 16 vCPUs (AMD EPYC)."]}